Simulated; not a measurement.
{"formula": "BaMnAsF", "space_group": "P4/nmm", "property": "quasiparticle band gap", "method": {"name": "G₀W₀ from r²SCAN, without phonons or spin–orbit coupling, but for the values that name the coupling", "program": "VASP 6.6.1", "known_error": "In our tests on 16 magnetic insulators of 3d metals, G₀W₀ from r²SCAN missed the measured gap, mostly an optical one, by 0.35 eV on average and by 1.1 at worst, and was usually too narrow."}, "notes": ["VASP gives the quasiparticle levels, in the ground state's magnetic order, and our own scripts extrapolate them in k-points and basis and interpolate them between k-points.", "The remaining notes are on the crystal's structure and ground state.", "r²SCAN can choose the wrong magnetic order, or give one to a crystal that really has none."], "caution": "Some of these results are doubtful; see the notes after them.", "structure": {"origin_choice": 2, "cell": {"a": 4.266, "c": 9.606}, "sites": [["Ba", "2c", 0.25, 0.25, 0.3391], ["Mn", "2a", 0.75, 0.25, 0], ["As", "2c", 0.25, 0.25, 0.8492], ["F", "2b", 0.75, 0.25, 0.5]], "relaxed_in": "r²SCAN", "starting_structure": "a calculated one from the Open Quantum Materials Database"}, "values": {"band_gap_eV": 1.84, "gap_type": "direct, or nearly so", "valence_top_at": "Γ", "conduction_bottom_at": "Γ", "least_direct_gap_eV": 1.84, "numerical_error_eV": 0.08, "band_gap_with_spin_orbit_eV": 1.78, "band_gap_in_r²SCAN_eV": 1.3, "quasiparticle_weight_at_valence_top": 0.73, "quasiparticle_weight_at_conduction_bottom": 0.75}, "ground_state": {"method": "r²SCAN", "program": "our DFT code", "energy_above_hull_meV_per_atom": 0, "band_gap_eV": 1.3, "magnetic_order": "antiferromagnetic"}, "notes_on_the_results": {"notes": ["Other k-points, in another valley or along a flat band, lie so near an edge in energy that whether the gap is direct is too close to tell.", "In r²SCAN the conduction-band bottom lies elsewhere, at M.", "By their charge within the atoms' spheres, the states at the top are 38% Mn d and 18% As p, and those at the bottom 25% Mn d. At the bottom, most of the charge lies between the spheres. At the k-points that were calculated, the lowest empty level with 35% or more of its charge in d orbitals lies 0.18 eV above the bottom. It has 57% in them, with most on Mn. In r²SCAN a d level is the lowest. The bands are mixed, so counting d levels from another share moves G₀W₀'s margin, to 0.00 eV from 30%. In these runs r²SCAN's own gap is 1.30 eV. The electrons' permittivity ε∞, in the RPA on r²SCAN's orbitals, is 6.1 on the finest mesh, and 6.5 on the one before. The quasiparticles' weights Z are 0.73 at the top and 0.75 at the bottom.", "Convergence: meshes of 4, 16 and 32 k-points, with the screening and the empty bands cut off at 100 eV, put the two edge states 1.80 eV apart. Extrapolating the mesh changes that by +0.01 eV, and extrapolating the basis by +0.03 eV. These steps are numerical, and only their sum is G₀W₀'s gap. The basis's effect was found on a coarse mesh, with cutoffs of up to 330 eV, and carried to these states by a fit on their orbitals. The gap's numerical error is about ±0.08 eV, mostly from the basis.", "With spin–orbit coupling and the spins along c, the gap is 1.78 eV and the lowest empty d level lies 0.17 eV above the bottom. The shifts are those of like states in self-consistent r²SCAN+U, at the edges' k-points and others near them in energy. That run has a U of 4 eV, starts from the collinear filling of the d orbitals, and tries no other."]}, "run_times": {"this_property": ["Our DFT code, r²SCAN single point with band energies (8 atoms, 216 k-points, bands at 5 k-points, spin-polarised): 27 s on 4 vCPUs (AMD EPYC)."]}}